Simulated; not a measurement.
{"formula": "Sr6Se5S", "space_group": "C2/m", "property": "core-level binding energy in X-ray photoemission", "of": {"line": "Se 3d5/2"}, "method": {"name": "HSE06 without the valence electrons' spin–orbit coupling, with a core electron taken out of one atom in a supercell of 36 atoms, and the valence electrons relaxed (ΔSCF)", "program": "dft", "known_error": "In our tests without moments, this calculation in HSE06 put 15 measured lines of elements past Ti too low by 0.4 to 2.8 eV, so only differences between one element's crystals should be set against measurements."}, "notes": ["The hole leaves the supercell charged. The DFT code adds 0.43 eV for its periodic images, with the electrons' permittivity of 4.7 that it gives in r²SCAN.", "Counted from the valence band's top, an energy tells as much of that top as of the atom's charge, and a spectrum that is counted from the Fermi level would lie higher.", "The sites of Se are numbered as the structure lists them, and a value without a site is the mean over its atoms.", "The energies are the calculation's own, with no measured line to set their scale. In the supercell, the DFT code's search for a lower state of the electrons was off. Satellites, vibrations and surfaces are left out.", "The remaining notes are on the crystal's structure and ground state.", "The gap in r²SCAN+rVV10 is typically 20 to 30% too narrow, by our tests."], "values": {"binding_energy_from_the_valence_band_top_eV": 51.61, "binding_energy_from_the_valence_band_top_by_site_eV": {"Se1": 51.58, "Se2": 51.59, "Se3": 51.64}, "counted_from": "the valence band's top"}, "structure": {"cell": {"a": 7.6, "b": 13.162, "c": 7.598, "beta": 109.48}, "sites": [["Sr", "4i", 0.2546, 0, 0.7468], ["Sr", "8j", 0.2464, 0.3361, 0.7473], ["Se", "2a", 0, 0, 0], ["Se", "4g", 0, 0.3324, 0], ["Se", "4h", 0, 0.1666, 0.5], ["S", "2d", 0, 0.5, 0.5]], "relaxed_in": "r²SCAN+rVV10", "starting_structure": "a calculated one from the Alexandria database"}, "ground_state": {"method": "r²SCAN+rVV10", "program": "dft", "energy_above_hull_meV_per_atom": 4, "magnetic_order": "none"}, "notes_on_the_results": {"notes": ["The same calculation in plain r²SCAN gives a mean of 52.92 eV. Part of that difference is the core's own, and alike in all of the element's crystals."]}, "run_times": {"this_property": ["HSE06 single point (12 atoms, 3×3×3 k-mesh): 22 s on 16 vCPUs (AMD EPYC).", "r²SCAN DFPT permittivity and Born charges with their ground state (12 atoms, 60 k-points, further k-points of its own for the field's response): 31 s on 16 vCPUs (AMD EPYC).", "pydefect, image-charge correction: 3 s on 4 vCPUs (AMD EPYC).", "HSE06 ΔSCF core-level binding energy from a ground state and a spin-polarised core-hole run, 3 runs (36 atoms, 9 k-points): 13 to 28 min each on 32 vCPUs (AMD EPYC), summing to 63 min.", "r²SCAN+rVV10 single point (12 atoms, 3×3×3 k-mesh): 9 s on 4 vCPUs (AMD EPYC).", "r²SCAN single point (12 atoms, 3×3×3 k-mesh): 10 s on 4 vCPUs (AMD EPYC).", "r²SCAN ΔSCF core-level binding energy from a ground state and a spin-polarised core-hole run, 3 runs (36 atoms, 9 k-points): 47 to 48 s each on 16 vCPUs (AMD EPYC), summing to 2.4 min.", "Together these used 34 vCPU-hours."]}}